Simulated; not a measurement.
{"formula": "SrMg", "space_group": "Pm-3m", "property": "surface energy and work function", "of": {"face": "(1 1 1)", "terminations": ["Mg, with Sr at 1.21 Å beneath it as cut", "Sr, with Mg at 1.21 Å beneath it as cut"]}, "method": {"name": "r²SCAN on a slab", "program": "dft", "known_error": "In our r²SCAN tests, work functions were 0.2 eV too low on average and up to 0.7 (37 faces of 16 crystals), and five elements' mean surface energies within 21% of measurement; compounds' are untested."}, "notes": ["The surface stress is rough: in our test on one face of a metal, it went from 0.8 to 1.9 N/m with the mesh and the thickness.", "The cut breaks 19.7 Sr–Mg (3.64 Å) and 9.8 Sr–Sr (4.20 Å) bonds per nm², for the two new faces together.", "The slab's two sides differ, so its energy and stress are their means, and any pair of numbers is in the order of the terminations.", "The slab is bare and stoichiometric. A learned potential (PET-OMat) chose its cut and starting positions, from which r²SCAN relaxed it, with its middle held. A reconstruction may have been missed, and no other thickness was tried."], "caution": "Some of these results are doubtful; see the notes after them.", "structure": {"cell": {"a": 4.197}, "sites": [["Sr", "1a", 0, 0, 0], ["Mg", "1b", 0.5, 0.5, 0.5]], "relaxed_in": "r²SCAN", "starting_structure": "a calculated one from the Materials Project", "slab": {"atoms": 12, "thickness_A": 14.5, "surface_cell": {"a": 5.94, "b": 5.94, "gamma": 60.0}}}, "values": {"mean_surface_energy_J_per_m2": 0.59, "work_function_eV": [2.96, 2.46], "mean_tensile_surface_stress_averaged_over_directions_N_per_m": 0.2, "outer_atoms_move_out_from_slab_middle_A": [{"Mg": -0.49}, {"Sr": 0.04}]}, "ground_state": {"method": "r²SCAN", "program": "dft", "energy_above_hull_meV_per_atom": 37, "magnetic_order": "none"}, "notes_on_the_results": {"notes": ["Another cut of this face, which the learned potential puts about as low or lower, wasn't calculated to the end or failed a check."]}, "run_times": {"this_property": ["The learned potential PET-OMat, first guess at the structure, which DFT may not use (2 atoms): 7 s on 4 vCPUs (Intel Xeon).", "The learned potential PET-OMat, screening and relaxations of candidate slabs, 3 runs (at most 112 atoms): from 19 s (1 face) to 48 s (8 faces) on 16 vCPUs, summing to 97 s.", "r²SCAN relaxation in a fixed cell, 4 runs (cell with vacuum): from 12 s (10 atoms, 63 k-points, 4 steps) to 44 s (24 atoms, 28 k-points, 5 steps) on 16 vCPUs (AMD EPYC), summing to 80 s.", "r²SCAN single point, 7 runs: from 9 s (2 atoms, 2,704 k-points) to 59 s (4 atoms, 1,620 k-points) on 4 vCPUs (AMD EPYC), summing to 3.2 min.", "r²SCAN single point (24 atoms, 60 k-points, cell with vacuum): 39 s on 16 vCPUs (AMD EPYC).", "Together these used 71 vCPU-minutes.", "These runs were for 4 cuts of its faces together."]}}